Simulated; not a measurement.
{"formula": "Ca2Co2P2N", "space_group": "C2/m", "property": "band gap", "method": {"name": "HSE06, without phonons or spin–orbit coupling", "program": "dft", "known_error": "In our tests HSE06 left no gap in two magnets that are measured to have one of about 1 eV or more."}, "notes": ["The calculation keeps the crystal's symmetry, so it could miss a gap that needs orbitals or charges to order, or atoms to pair.", "The remaining notes are on the crystal's structure and ground state.", "r²SCAN can give a metal moments that are too large, or that the real one lacks, and can choose the wrong order.", "r²SCAN puts the magnetic metals Cr, Fe and Co too low in energy beside many of their compounds, so this crystal's energy above the hull may be too high."], "caution": "Some of these results are doubtful; see the notes after them.", "structure": {"cell": {"a": 10.735, "b": 3.685, "c": 6.58, "beta": 124.45}, "sites": [["Ca", "4i", 0.4431, 0, 0.702], ["Co", "4i", 0.1884, 0, 0.0727], ["P", "4i", 0.186, 0, 0.7353], ["N", "2a", 0, 0, 0]], "relaxed_in": "r²SCAN", "starting_structure": "a calculated one from the Alexandria database"}, "values": {"band_gap_eV": 0.0, "sizes_of_the_largest_moments_within_atomic_spheres_μB": {"Co": 1.51, "N": 0.22}}, "ground_state": {"method": "r²SCAN", "program": "dft", "energy_above_hull_meV_per_atom": 163, "band_gap_eV": 0.0, "magnetic_order": "ferromagnetic"}, "notes_on_the_results": {"notes": ["Neither spin has a gap at the Fermi level in HSE06.", "HSE06's state is the lower of two that were found with the d or f orbitals filled differently, by 6 meV per atom.", "The moments change markedly in HSE06: one on Co is 1.52 μB, against 0.69 μB in r²SCAN.", "HSE06's run for the gap ends with other moments than the ground state's: the net moment per formula unit goes from 1.66 to 3.58 μB."]}, "run_times": {"this_property": ["HSE06 single point with band energies, 2 runs (7 atoms, 135 k-points, bands at 14 k-points, spin-polarised): 39 to 95 s each on 16 vCPUs.", "PBEsol+U single point, 6 runs (7 atoms, 30 k-points, spin-polarised): 7 to 12 s each on 4 vCPUs (Intel Xeon), summing to 60 s.", "PBEsol+U search for the lowest filling of the orbitals (7 atoms, 30 k-points, spin-polarised, light settings): 39 s on 4 vCPUs (Intel Xeon).", "Together these used 42 vCPU-minutes."]}}